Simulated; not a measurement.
{"formula": "Rb2BeGeSe4", "space_group": "Fddd", "property": "effective masses", "method": {"name": "r²SCAN+rVV10 without spin–orbit coupling or phonons, as the bare bands' conductivity masses, averaged over each edge's carriers at 300 K", "program": "The DFT code and BoltzTraP2 26.3.1", "known_error": "In our tests against HSE06 with spin–orbit coupling, r²SCAN's mean masses were 8% off for the electrons of 12 semiconductors and 13% off for the holes of nine, which were mostly too light."}, "notes": ["A carrier's mass is the harmonic mean over directions.", "The distance to the next band is the least at one k-point, among the states within 0.1 eV of the edge.", "Coordinates of k are in the reciprocal axes of the conventional cell.", "The remaining notes are on the crystal's structure and ground state.", "The gap in r²SCAN+rVV10 is typically 20 to 30% too narrow, by our tests."], "values": {"electron_mass_mₑ": 1.8, "electron_masses_by_direction_mₑ": {"along a": 0.82, "along b": 3.7, "along c": 4.5}, "electron_density_of_states_mass_mₑ": 5.3, "effective_density_of_conduction_states_at_300_K_per_cm3": 3.1e+20, "conduction_bottom_at": "near k = (0.41, 0.78, 0.11)", "distance_to_the_next_conduction_band_eV": 0.0, "hole_mass_mₑ": 1.5, "hole_masses_by_direction_mₑ": {"along a": 1.0, "along b": 1.1, "along c": 11}, "hole_density_of_states_mass_mₑ": 2.1, "effective_density_of_valence_states_at_300_K_per_cm3": 7.7e+19, "valence_top_at": "Γ", "distance_to_the_next_valence_band_eV": 0.0}, "structure": {"origin_choice": 2, "cell": {"a": 5.843, "b": 13.455, "c": 24.11}, "sites": [["Rb", "16g", 0.125, 0.125, 0.3056], ["Be", "8a", 0.125, 0.125, 0.125], ["Ge", "8b", 0.125, 0.125, 0.625], ["Se", "32h", 0.1157, 0.2812, 0.4275]], "relaxed_in": "r²SCAN+rVV10", "starting_structure": "a calculated one from the Alexandria database"}, "ground_state": {"method": "r²SCAN+rVV10", "program": "dft", "energy_above_hull_meV_per_atom": 29, "magnetic_order": "none"}, "run_times": {"this_property": ["r²SCAN+rVV10 single point with band energies, 6 runs (16 atoms, 20 k-points): from 8 s (bands at 40 k-points) to 55 s (bands at 320 k-points) on 16 vCPUs (Intel Xeon), summing to 3.0 min.", "r²SCAN+rVV10 single point with band energies (16 atoms, 20 k-points, bands at 2 k-points): 10 s on 4 vCPUs (Intel Xeon).", "BoltzTraP2, band interpolation and Boltzmann transport (16 atoms, 6 bands, 628 irreducible k-points): 14 s on 4 vCPUs (AMD EPYC).", "Together these used 49 vCPU-minutes."]}}